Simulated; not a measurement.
{"formula": "HfTa2Se4S2", "space_group": "Pm", "property": "Bader charges", "method": {"name": "r²SCAN+rVV10, with Bader's analysis of the density", "program": "our DFT code", "known_error": "In our tests on over 100 crystals, our DFT code's and VASP's mean charges of an element differed by 0.01 e in the median, and by about 0.3 e at most, in perchlorates, where our DFT code's match a calculation with all the electrons."}, "notes": ["A Bader charge is not an oxidation state: in a salt it's usually smaller, and in an alloy it also counts how the atoms share the space.", "Our own script averages the atoms' charges, and gives any maximum of the density on a bond between two like atoms of a non-metal or metalloid to those atoms.", "Electrons between the atoms, as in an electride, count as an atom's unless the density has a maximum there.", "The values leave out spin–orbit coupling.", "The remaining notes are on the crystal's structure and ground state.", "The magnetic orders were compared without spin–orbit coupling, which is strong on Ta, and can change which is lowest."], "caution": "The crystal's structure or ground state is in some doubt; see the notes after the results.", "structure": {"cell": {"a": 6.014, "b": 3.478, "c": 19.351, "beta": 96.03}, "sites": [["Hf", "1a", 0, 0, 0], ["Hf", "1b", 0.5003, 0.5, 0.0008], ["Ta", "1a", 0.2203, 0, 0.6696], ["Ta", "1a", 0.7779, 0, 0.3304], ["Ta", "1b", 0.2805, 0.5, 0.3304], ["Ta", "1b", 0.7226, 0.5, 0.6696], ["Se", "1a", 0.0827, 0, 0.2446], ["Se", "1a", 0.1405, 0, 0.4163], ["Se", "1a", 0.8596, 0, 0.5829], ["Se", "1a", 0.9181, 0, 0.7561], ["Se", "1b", 0.3599, 0.5, 0.5836], ["Se", "1b", 0.418, 0.5, 0.7554], ["Se", "1b", 0.5826, 0.5, 0.2438], ["Se", "1b", 0.641, 0.5, 0.4171], ["S", "1a", 0.6388, 0, 0.919], ["S", "1a", 0.6947, 0, 0.0819], ["S", "1b", 0.1398, 0.5, 0.9187], ["S", "1b", 0.1936, 0.5, 0.0816]], "relaxed_in": "r²SCAN+rVV10", "starting_structure": "a calculated one from the Alexandria database"}, "values": {"mean_charges_e": {"Hf": 2.11, "Ta": 1.66, "Se": -0.82, "S": -1.07}, "mean_basin_volumes_Å3": {"Hf": 12.4, "Ta": 14.0, "Se": 27.1, "S": 26.2}}, "ground_state": {"method": "r²SCAN+rVV10", "program": "our DFT code", "energy_above_hull_meV_per_atom": 87, "magnetic_order": "antiferromagnetic"}, "notes_on_the_results": {"notes": ["The remaining notes are on the crystal's structure and ground state.", "The crystal's structure is within 0.1 Å of space group R3m.", "The crystal's relaxation began in space group P3m1 with 9 atoms in the primitive cell, and didn't keep that symmetry.", "DFT often gives a metal weak moments that the real one lacks, so this one's may not be real.", "Against the structure on which the magnetic orders were first compared, the lowest one's relaxation strains the crystal by up to 5.6% and shifts atoms by up to 0.84 Å."]}, "run_times": {"this_property": ["Our DFT code, r²SCAN+rVV10 single point with Bader charges (36 atoms, 192 k-points, spin-polarised): 30 min on 16 vCPUs (AMD EPYC)."]}}